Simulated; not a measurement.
{"formula": "NbOF3", "space_group": "P2_12_12_1", "property": "refractive index and optical absorption", "method": {"name": "r²SCAN by independent particles, moved to HSE06's gap, without excitons, local fields, phonons or spin–orbit coupling", "program": "dft", "known_error": "In our tests on 54 crystals with direct gaps over 1.2 eV, it missed the refractive index measured below the gap by 3% on average, while Abbe numbers were about a quarter too high, and absorption near the edge was often only half the measured."}, "notes": ["The onsets share the error of HSE06's gap. In our tests on 35 oxides of early transition metals to which it gave over 4 eV, HSE06's gap was always wider than the measured one, mostly an edge of absorption, by 1.0 eV on average.", "Coordinates of k are in the reciprocal axes of the conventional cell.", "The remaining notes are on the crystal's structure and ground state.", "In a wide-gap oxide of Ti, V, Nb, Ta, Mo or W, the gap in r²SCAN is typically 0 to 15% below the measured edge of absorption, by our tests."], "values": {"refractive_index_at_long_wavelengths": 1.79, "electronic_permittivity": 3.21, "refractive_index_at_589_nm": 1.82, "refractive_index_at_589_nm_by_polarisation": {"along a": 1.78, "along b": 1.88, "along c": 1.81}, "birefringence_at_long_wavelengths": 0.082, "birefringence_at_589_nm": 0.096, "abbe_number": 33, "onset_of_direct_absorption_at_1_per_μm_eV": 5.43, "onset_above_band_gap_eV": 0.02, "onset_of_direct_absorption_at_10_per_μm_eV": 5.45, "direct_absorption_at_589_nm_per_μm": 0, "efficiency_of_an_ideal_solar_cell_0.5_μm_thick_by_direct_absorption_percent": 0.0}, "structure": {"cell": {"a": 4.983, "b": 5.74, "c": 9.299}, "sites": [["Nb", "4a", 0.1484, 0.0887, 0.1433], ["O", "4a", 0.0149, 0.38, 0.2425], ["F", "4a", 0.027, 0.8749, 0.7385], ["F", "4a", 0.1473, 0.6592, 0.4954], ["F", "4a", 0.2119, 0.1161, 0.5071]], "relaxed_in": "r²SCAN", "starting_structure": "a calculated one from the Materials Project"}, "ground_state": {"method": "r²SCAN", "program": "dft", "energy_above_hull_meV_per_atom": 0, "magnetic_order": "none"}, "notes_on_the_results": {"notes": ["Every transition is moved up by 1.08 eV, which makes the least direct gap 5.43 eV, as in HSE06. The band gap in HSE06 is 5.41 eV, and without phonons nothing is absorbed between the two.", "The transition across r²SCAN's least direct gap, at a point near k = (0.38, 0, 0.08), is weak: its Kane energy 2|p|²/m is 0.25 eV, as a mean over polarisations (0.05 along a, 0.67 along b and 0.01 along c). The first transition at that point whose mean Kane energy is 1 eV or more lies 0.04 eV higher. But absorption is strong just above that gap, so the transition across the least direct gap doesn't describe the edge.", "Some polarisation reaches 1 per μm at 5.43 eV, and at 5.85 eV all of them do, a spread of 0.42 eV. By axis, it is first reached at 5.80 eV along a, 5.43 eV along b and 5.49 eV along c.", "Up to 12 eV, the mean ε₂, smoothed, has 5 peaks, of which the lowest in energy and the most prominent are 1.8 at 5.6 eV, 5.2 at 6.5 eV, 5.4 at 7.5 eV and 3.3 at 8.8 eV."]}, "run_times": {"this_property": ["HSE06 single point with band energies (20 atoms, 24 k-points, bands at 7 k-points): 41 s on 16 vCPUs (AMD EPYC).", "r²SCAN single point with independent-particle optics, 2 runs (20 atoms, 72 k-points): 43 s (1 k-point for the optics, 55 empty bands) and 11 min (79 empty bands) on 4 vCPUs (AMD EPYC).", "Together these used 58 vCPU-minutes."]}}